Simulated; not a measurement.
{"formula": "Sc4Se3S", "space_group": "Cmmm", "property": "plasma frequency and Fermi velocity", "method": {"name": "r²SCAN", "program": "The DFT code and BoltzTraP2 26.3.1", "known_error": "In our tests on 28 metals, its plasma frequencies missed the measured ones by 13% in the median and were mostly too high, most of all in the magnets Fe and FeSn, at 1.7 and 2.6 times the measured."}, "notes": ["BoltzTraP2 interpolated the bands from 1458 irreducible k-points. The sums over the Fermi surface are at 300 K, without spin–orbit coupling. The plasma frequency is Drude's, unscreened. All electrons are taken to have one mean free path λ, which isn't calculated. Correlations that make electrons heavier are left out."], "values": {"plasma_frequency_eV": 3.54, "rms_fermi_velocity_1e5_m_per_s": 4.31, "resistivity_times_mean_free_path_1e-16_ohm_m2": 18.1, "lowest_plasma_frequency_eV": 2.9, "highest_plasma_frequency_eV": 4.24, "resistivity_times_mean_free_path_along_best_axis_1e-16_ohm_m2": 13.7, "resistivity_times_mean_free_path_along_worst_axis_1e-16_ohm_m2": 25.6}, "structure": {"cell": {"a": 7.668, "b": 10.813, "c": 3.807}, "sites": [["Sc", "4g", 0.2251, 0, 0], ["Sc", "4j", 0, 0.2347, 0.5], ["Se", "2c", 0.5, 0, 0.5], ["Se", "4e", 0.25, 0.25, 0], ["S", "2d", 0, 0, 0.5]], "relaxed_in": "r²SCAN", "starting_structure": "a calculated one from the Alexandria database"}, "ground_state": {"method": "r²SCAN", "program": "dft", "energy_above_hull_meV_per_atom": 36, "magnetic_order": "none"}, "notes_on_the_results": {"notes": ["The plasma frequency is 4.24 eV along c, 3.34 along b and 2.90 along a, with a root mean square of 3.54.", "The resistivity times λ is 13.7 × 10⁻¹⁶ Ω m² along c, 18.8 along b and 25.6 along a, with a harmonic mean of 18.1."]}, "run_times": {"this_property": ["r²SCAN single point with band energies (8 atoms, 250 k-points, bands at 88 k-points): 13 s on 4 vCPUs (AMD EPYC).", "r²SCAN single point with band energies, 6 runs (8 atoms, 250 k-points): from 8 s (bands at 230 k-points) to 23 s (bands at 1,458 k-points) on 16 vCPUs (AMD EPYC), summing to 72 s.", "BoltzTraP2, band interpolation and Boltzmann transport, 4 runs (8 atoms, 6 bands): from 3 s (88 irreducible k-points) to 11 s (1,458 irreducible k-points) on 4 vCPUs (Intel Xeon), summing to 22 s.", "Together these used 22 vCPU-minutes."]}}